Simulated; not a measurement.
{"formula": "LaCuMg2S4", "space_group": "Cmcm", "property": "band gap under pressure", "method": {"name": "r²SCAN, from cells of slightly less and more volume with the shape and atoms relaxed, at 0 K", "program": "dft", "known_error": "In our tests of r²SCAN on nine mostly stiff crystals without moments, the gap's dE/d ln V was on average 1.0 eV from the measured one and its dE/dP 7 meV per GPa, though a soft crystal's error per GPa can be many times that."}, "notes": ["The remaining notes are on the crystal's structure and ground state.", "r²SCAN puts Cu's and Ag's filled d levels too high, so such a compound's gap is typically 0.6 to 1.1 eV too narrow, and can close."], "caution": "Some of these results are doubtful; see the notes after them.", "structure": {"cell": {"a": 3.838, "b": 12.507, "c": 12.87}, "sites": [["La", "4c", 0, 0.1185, 0.25], ["Cu", "4c", 0, 0.8494, 0.25], ["Mg", "8f", 0, 0.3734, 0.0553], ["S", "4a", 0, 0, 0], ["S", "4c", 0, 0.4465, 0.25], ["S", "8f", 0, 0.271, 0.6143]], "relaxed_in": "r²SCAN", "starting_structure": "a calculated one from the Alexandria database"}, "values": {"gap_slope_with_pressure_meV_per_GPa": -7.6, "gap_slope_with_log_volume_eV": 0.6, "least_direct_gap_slope_with_log_volume_eV": 0.02, "hydrostatic_bulk_modulus_GPa": 79.5}, "ground_state": {"method": "r²SCAN", "program": "dft", "energy_above_hull_meV_per_atom": 48, "band_gap_eV": 1.47, "magnetic_order": "none"}, "notes_on_the_results": {"notes": ["With 2% less and more volume (steps of 0.02 in ln V), and the shape and atoms relaxed, the pressure changes by +1.66 and −1.52 GPa, which is a bulk modulus of 79.5 GPa. Each 1% of volume changes a by 0.26%, b by 0.32% and c by 0.42%.", "The r²SCAN gap changes by −13 meV when squeezed and by +11 meV when stretched, so dE/d ln V is 0.60 eV and dE/dP is −7.6 meV per GPa.", "The least direct gap changes by −2 meV when squeezed and by −1 meV when stretched, so its dE/d ln V is 0.02 eV and its dE/dP is −0.2 meV per GPa. The two sides differ, so that slope is rough.", "A slope of under 1 eV in the volume is within the method's error, so even its sign is unsure."]}, "run_times": {"this_property": ["r²SCAN relaxation in a fixed cell, 6 runs (16 atoms, 180 k-points): from 13 s (2 steps) to 19 s (3 steps) on 16 vCPUs (AMD EPYC), summing to 97 s.", "r²SCAN single point with band energies, 3 runs (16 atoms, 40 k-points, bands at 31 k-points): 11 to 14 s each on 4 vCPUs (AMD EPYC), summing to 38 s.", "Together these used 28 vCPU-minutes."]}}